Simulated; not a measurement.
{"formula": "NdMg2Ni9", "space_group": "R-3m", "property": "electric field gradients and quadrupole couplings", "method": {"name": "r²SCAN", "program": "our DFT code", "known_error": "In our tests on 74 crystals, none a known magnet or with a U, 83 quadrupole couplings lay typically 10% from the measured ones, but small ones can be far off, and in four salts with nearly degenerate d orbitals Fe's Mössbauer splittings were mostly 1.6 to 3 times too large."}, "notes": ["The gradients are for atoms at rest. Vzz is the tensor's principal value of largest size. A coupling is the size of eQVzz/h, for the isotope's tabulated quadrupole moment Q (Stone, IAEA, INDC(NDS)-0833, 2021). A site's number counts its element's sites in the structure's order.", "The gradients are those of the magnetic state, whose order, uneven filling of the orbitals or slight distortion can give a site a gradient or an asymmetry that the structure's symmetry forbids. Where it makes a site's atoms differ, the largest is given. An NQR line leaves out the hyperfine field of that order, which would split it.", "In our tests on five metals of lanthanides with 4f in the core, each relaxed in both codes, our DFT code's and VASP's gradients at atoms other than the lanthanide and Pt differed by up to a quarter, and small ones and their asymmetries by more.", "Any hyperfine field from the 4f moments of Nd is left out.", "The remaining notes are on the crystal's structure and ground state.", "Nd is calculated as trivalent, with its 4f electrons held in the core, so their moment and levels are left out. Its PAW file is pslibrary's, regenerated with an added f projector that was set by agreement with VASP."], "caution": "Some of these results are doubtful; see the notes after them.", "values": {"sites": {"Nd": {"Vzz_1e21_V_per_m2": null}, "Mg": {"Vzz_1e21_V_per_m2": 0.05, "asymmetry": 0.0, "Vzz_axis": "along c", "isotope": "25Mg", "quadrupole_coupling_size_MHz": 0.238, "highest_NQR_line_MHz": 0.071}, "Ni1": {"Vzz_1e21_V_per_m2": null}, "Ni2": {"Vzz_1e21_V_per_m2": -0.62, "asymmetry": 0.0, "isotope": "61Ni", "quadrupole_coupling_size_MHz": 2.44, "highest_NQR_line_MHz": 1.22}, "Ni3": {"Vzz_1e21_V_per_m2": -1.54, "asymmetry": 0.4, "isotope": "61Ni", "quadrupole_coupling_size_MHz": 6.01, "highest_NQR_line_MHz": 3.09}}}, "structure": {"cell": {"a": 4.85, "c": 23.435}, "sites": [["Nd", "3a", 0, 0, 0], ["Mg", "6c", 0, 0, 0.1446], ["Ni", "3b", 0, 0, 0.5], ["Ni", "6c", 0, 0, 0.3337], ["Ni", "18h", 0.1653, 0.8347, 0.2485]], "relaxed_in": "r²SCAN", "starting_structure": "a calculated one from the Materials Project"}, "ground_state": {"method": "r²SCAN", "program": "our DFT code", "energy_above_hull_meV_per_atom": 2, "magnetic_order_without_4f_moments": "ferromagnetic"}, "notes_on_the_results": {"notes": ["In 10²¹ V/m², Vzz comes out as +5.94 (asymmetry 0.00) at Nd. That isn't given as a value, since the 4f electrons are frozen as a round shell, which leaves out their own gradient.", "In 10²¹ V/m², Vzz comes out as −0.15 (asymmetry 0.00) at Ni1. That isn't given as a value, since it changes much with the k-points.", "The gradient at Ni2 and Ni3 is less sure than the known error says. In our repeats of gradients over 0.3 × 10²¹ V/m² that passed our other checks, our DFT code's and VASP's sizes differed by over a quarter at 17 of 48 sites of Ni and 12 of 44 of Ir, against 4% of all others.", "At Ni2 and Ni3, a coarser mesh of k-points may change the gradient by up to a quarter, or by 0.04 × 10²¹ V/m² where it is small.", "The remaining notes are on the crystal's structure and ground state.", "DFT often gives a metal weak moments, outside its 4f shells, that the real one lacks, so this one's may not be real."]}, "run_times": {"this_property": ["Our DFT code, r²SCAN single point with electric field gradients, 2 runs (12 atoms, spin-polarised): 29 s (500 k-points) and 42 s (1,323 k-points) on 16 vCPUs (AMD EPYC)."]}}